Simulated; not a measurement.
{"formula": "Y3Bi2Te", "space_group": "Immm", "property": "plasma frequency and Fermi velocity", "method": {"name": "r²SCAN+rVV10", "program": "The DFT code and BoltzTraP2 26.3.1", "known_error": "In our tests on 28 metals, its plasma frequencies missed the measured ones by 13% in the median and were mostly too high, most of all in the magnets Fe and FeSn, at 1.7 and 2.6 times the measured."}, "notes": ["BoltzTraP2 interpolated the bands from 454 irreducible k-points. The sums over the Fermi surface are at 300 K, without spin–orbit coupling. The plasma frequency is Drude's, unscreened. All electrons are taken to have one mean free path λ, which isn't calculated. Correlations that make electrons heavier are left out."], "values": {"plasma_frequency_eV": 3.74, "rms_fermi_velocity_1e5_m_per_s": 7.2, "resistivity_times_mean_free_path_1e-16_ohm_m2": 25.9, "lowest_plasma_frequency_eV": 3.53, "highest_plasma_frequency_eV": 3.89, "resistivity_times_mean_free_path_along_best_axis_1e-16_ohm_m2": 24.4, "resistivity_times_mean_free_path_along_worst_axis_1e-16_ohm_m2": 28.7}, "structure": {"cell": {"a": 4.42, "b": 6.24, "c": 13.238}, "sites": [["Y", "2a", 0, 0, 0], ["Y", "4i", 0, 0, 0.331], ["Bi", "4j", 0.5, 0, 0.166], ["Te", "2d", 0.5, 0, 0.5]], "relaxed_in": "r²SCAN+rVV10", "starting_structure": "a calculated one from the Open Quantum Materials Database"}, "ground_state": {"method": "r²SCAN+rVV10", "program": "dft", "energy_above_hull_meV_per_atom": 0, "magnetic_order": "none"}, "notes_on_the_results": {"notes": ["The plasma frequency is 3.89 eV along b, 3.78 along c and 3.53 along a, with a root mean square of 3.74. On their own k-mesh, these sums have 0.31 states per eV and atom at the Fermi level.", "The resistivity times λ is 24.4 × 10⁻¹⁶ Ω m² along b, 24.9 along c and 28.7 along a, with a harmonic mean of 25.9."]}, "run_times": {"this_property": ["r²SCAN+rVV10 single point with band energies (6 atoms, 243 k-points, bands at 77 k-points): 16 s on 4 vCPUs (Intel Xeon).", "r²SCAN+rVV10 single point with band energies, 4 runs (6 atoms, 243 k-points): from 8 s (bands at 192 k-points) to 16 s (bands at 320 k-points) on 16 vCPUs (AMD EPYC), summing to 49 s.", "BoltzTraP2, band interpolation and Boltzmann transport, 3 runs (6 atoms, 3 bands): from 3 s (77 irreducible k-points) to 4 s (454 irreducible k-points) on 4 vCPUs (AMD EPYC), summing to 11 s.", "Together these used 15 vCPU-minutes."]}}